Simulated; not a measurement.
{"formula": "Ba(H2PO4)2", "space_group": "Pccn", "property": "Bader charges", "method": {"name": "r²SCAN, with Bader's analysis of the density", "program": "our DFT code", "known_error": "In our tests on over 100 crystals, our DFT code's and VASP's mean charges of an element differed by 0.01 e in the median, and by about 0.3 e at most, in perchlorates, where our DFT code's match a calculation with all the electrons."}, "notes": ["Sites are numbered by element in the order of the structure's list, and are given only where an element's atoms differ by 0.05 e or more.", "A Bader charge is not an oxidation state: in a salt it's usually smaller, and in an alloy it also counts how the atoms share the space.", "Our own script averages the atoms' charges, and gives any maximum of the density on a bond between two like atoms of a non-metal or metalloid to those atoms.", "The remaining notes are on the crystal's structure and ground state.", "The gap in r²SCAN is typically 20 to 30% too narrow, by our tests."], "caution": "The crystal's structure or ground state is in some doubt; see the notes after the results.", "structure": {"cell": {"a": 7.801, "b": 10.312, "c": 8.559}, "sites": [["Ba", "4c", 0.25, 0.25, 0.0981], ["H", "8e", 0.0861, 0.5817, 0.2013], ["H", "8e", 0.1798, 0.6149, 0.9506], ["P", "8e", 0.0722, 0.5748, 0.7097], ["O", "8e", 0.0312, 0.0722, 0.2504], ["O", "8e", 0.0805, 0.1409, 0.8608], ["O", "8e", 0.0961, 0.6471, 0.8719], ["O", "8e", 0.237, 0.5687, 0.6174]], "relaxed_in": "r²SCAN", "starting_structure": "a measured one from the Crystallography Open Database"}, "values": {"mean_charges_e": {"Ba": 1.73, "H": 0.67, "P": 3.87, "O": -1.52}, "charges_of_unlike_sites_e": {"O1": -1.48, "O2": -1.57, "O3": -1.48, "O4": -1.54}, "mean_basin_volumes_Å3": {"Ba": 24.5, "H": 1.4, "P": 2.9, "O": 17.0}}, "ground_state": {"method": "r²SCAN", "program": "our DFT code", "energy_above_hull_meV_per_atom": 0, "magnetic_order": "none"}, "notes_on_the_results": {"notes": ["The remaining notes are on the crystal's structure and ground state.", "Learned potentials relaxed some other structures of this formula and put them higher, and DFT didn't calculate them, so one may still be lower."]}, "run_times": {"this_property": ["Our DFT code, r²SCAN single point with Bader charges (60 atoms, 72 k-points): 27 s on 16 vCPUs (AMD EPYC)."]}}